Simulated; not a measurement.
{"formula": "FeGaF5", "space_group": "C2/m", "property": "lattice thermal conductivity", "of": {"temperature_K": 300}, "method": {"name": "harmonic phonons by finite displacements in r²SCAN+U", "program": "Our DFT code for the forces and phonopy 4.13 for the interpolation, with our own scripts for the force constants and sums", "known_error": "In our tests of r²SCAN, 11 of 136 crystals with a measured structure had an imaginary mode, and in 7 crystals whose lowest mode was at 20i to 73i cm⁻¹, VASP's lay within 9 cm⁻¹ of it."}, "notes": ["The modes are counted in a larger cell than the crystal's primitive one, and each wave holds several of the crystal's own. So Γ, the zone's boundary and a wave that doubles the cell are here the larger cell's, and no frequency counts as the crystal's value at one of those.", "Wavevectors q are in the reciprocal axes of the conventional cell.", "The remaining notes are on the crystal's structure and ground state.", "In our tests on five chlorides and bromides, the gap in r²SCAN with a U was up to 1.5 eV too narrow. We have tested no fluoride, whose gap may be several eV too narrow.", "r²SCAN+U can choose the wrong magnetic order, or give one to a crystal that really has none.", "With a U, an order of the d orbitals can distort a crystal far more than it really does."], "caution": "Some of these results are doubtful; see the notes after them.", "values": {"conductivity_W_per_m_K": null}, "structure": {"cell": {"a": 9.65, "b": 3.709, "c": 6.259, "beta": 128.48}, "sites": [["Fe", "2a", 0, 0, 0], ["Ga", "2d", 0, 0.5, 0.5], ["F", "2c", 0, 0, 0.5], ["F", "4i", 0.2525, 0, 0.2934], ["F", "4i", 0.4752, 0, 0.1754]], "relaxed_in": "r²SCAN+U (U = 2.5 eV on Fe)", "starting_structure": "a calculated one from the Alexandria database"}, "ground_state": {"method": "r²SCAN+U", "program": "our DFT code", "energy_above_hull_meV_per_atom": 27, "magnetic_order": "antiferromagnetic"}, "notes_on_the_results": {"notes": ["No conductivity was calculated, since the Boltzmann equation needs every phonon to be real.", "There are imaginary modes at 2 of the 8 wavevectors that were calculated. The lowest calculated mode is 49i cm⁻¹ at q = (1, 0, −1/2). It has 100% of its kinetic energy on F. F moves furthest. So the crystal would distort at 0 K, unless zero-point motion prevents it. Heat can make such a structure stable, which harmonic phonons can't show.", "Its d or f orbitals are ordered, and how its modes split depends on which of their states the search found.", "The remaining notes are on the crystal's structure and ground state.", "The crystal's relaxation began in space group C2/c with 14 atoms in the primitive cell, and ended within 0.03 Å of the higher symmetry of space group C2/m."]}, "run_times": {"this_property": ["Our DFT code, r²SCAN+U single point, 207 runs (spin-polarised): from 12 s (28 atoms, 48 k-points) to 2.0 min (56 atoms, 24 k-points) on 16 vCPUs, summing to 3.2 h.", "Our DFT code, PBEsol+U single point, 3 runs (28 atoms, spin-polarised): from 7 s (30 k-points) to 42 s (120 k-points) on 16 vCPUs, summing to 60 s.", "Our DFT code, PBEsol+U search for the lowest filling of the orbitals (28 atoms, 8 k-points, spin-polarised, light settings): 64 s on 4 vCPUs (Intel Xeon).", "Our DFT code, PBEsol+U relaxation (28 atoms, 30 k-points, spin-polarised, 22 steps): 65 s on 16 vCPUs (Intel Xeon).", "Our DFT code, PBEsol+U single point with band energies, 2 runs (28 atoms, 120 k-points, spin-polarised): 39 s (bands at 7 k-points) and 60 s (bands at 110 k-points) on 16 vCPUs (Intel Xeon).", "Our DFT code, PBEsol+U DFPT permittivity and Born charges with their ground state (28 atoms, 60 k-points, further k-points of its own for the field's response, spin-polarised): 1.8 min on 16 vCPUs (AMD EPYC).", "phonopy, phonon spectrum and thermal properties from given force constants (14 atoms): 19 s on 4 vCPUs (Intel Xeon).", "phonopy, phonon density of states from given force constants (14 atoms): 8 s on 4 vCPUs (Intel Xeon).", "Together these used 53 vCPU-hours."]}}